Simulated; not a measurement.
{"formula": "VO2", "space_group": "C2/c", "property": "electric field gradients and quadrupole couplings", "method": {"name": "r²SCAN+U (U = 1 eV on V)", "program": "dft", "known_error": "In our tests on 74 crystals, none a known magnet or with a U, 83 quadrupole couplings lay typically 10% from the measured ones, but small ones can be far off, and in four salts with nearly degenerate d orbitals Fe's Mössbauer splittings were mostly 1.6 to 3 times too large."}, "notes": ["The gradients are for atoms at rest. Vzz is the tensor's principal value of largest size. A coupling is the size of eQVzz/h, for the isotope's tabulated quadrupole moment Q (Stone, IAEA, INDC(NDS)-0833, 2021). A site's number counts its element's sites in the structure's order.", "The gradients are those of the magnetic state, whose order, uneven filling of the orbitals or slight distortion can give a site a gradient or an asymmetry that the structure's symmetry forbids. Where it makes a site's atoms differ, the largest is given. An NQR line leaves out the hyperfine field of that order, which would split it.", "The remaining notes are on the crystal's structure and ground state.", "r²SCAN+U can choose the wrong magnetic order, or give one to a crystal that really has none.", "A U can give moments to a compound with one d electron that really has none, as it does the metal SrVO₃, and VO₂, whose ions really pair."], "caution": "Some of these results are doubtful; see the notes after them.", "structure": {"cell": {"a": 5.517, "b": 8.229, "c": 8.998, "beta": 94.74}, "sites": [["V", "4e", 0, 0.2476, 0.25], ["V", "8f", 0.2442, 0.0624, 0.485], ["O", "8f", 0.0698, 0.0801, 0.1107], ["O", "8f", 0.0889, 0.4232, 0.1098], ["O", "8f", 0.2085, 0.2397, 0.6355]], "relaxed_in": "r²SCAN+U (U = 1 eV on V)", "starting_structure": "a calculated one from the Alexandria database"}, "values": {"sites": {"V1": {"Vzz_1e21_V_per_m2": 1.16, "asymmetry": 0.77, "Vzz_axis": "at 43° to its shortest bond (to O)", "isotope": "51V", "quadrupole_coupling_size_MHz": 1.46, "highest_NQR_line_MHz": 0.292}, "V2": {"Vzz_1e21_V_per_m2": 3.4, "asymmetry": 0.83, "Vzz_axis": "towards a neighbouring O", "isotope": "51V", "quadrupole_coupling_size_MHz": 4.28, "highest_NQR_line_MHz": 0.85}, "O1": {"Vzz_1e21_V_per_m2": -3.81, "asymmetry": 0.45, "isotope": "17O", "quadrupole_coupling_size_MHz": 2.36, "highest_NQR_line_MHz": 0.683}, "O2": {"Vzz_1e21_V_per_m2": 2.49, "asymmetry": 0.26, "isotope": "17O", "quadrupole_coupling_size_MHz": 1.54, "highest_NQR_line_MHz": 0.457}, "O3": {"Vzz_1e21_V_per_m2": -2.47, "asymmetry": 0.63, "isotope": "17O", "quadrupole_coupling_size_MHz": 1.53, "highest_NQR_line_MHz": 0.43}}}, "ground_state": {"method": "r²SCAN+U", "program": "dft", "energy_above_hull_meV_per_atom": 66, "magnetic_order": "ferromagnetic"}, "notes_on_the_results": {"notes": ["By Löwdin's projections, V1's d orbitals hold 3.12 electrons, and dxy + dx²−y² − (dxz + dyz)/2 − dz² is +0.12, with z along the axis of Vzz; V2's d orbitals hold 3.20 electrons, and dxy + dx²−y² − (dxz + dyz)/2 − dz² is +0.47, with z along the axis of Vzz. These counts move charge from anions to cations, so they compare only between sites with like neighbours, and to about 0.03 electron. A positive imbalance makes Vzz more positive, but uneven p orbitals, which aren't counted, often outweigh it.", "Where the asymmetry is near 1, Vzz's sign and axis say little.", "The remaining notes are on the crystal's structure and ground state.", "The crystal's relaxation began in space group P1 with 18 atoms in the primitive cell, and ended within 0.03 Å of the higher symmetry of space group C2/c.", "The crystal lies 66 meV per atom above another structure of this formula, one from our own calculations in space group P2_1/c.", "Another structure of this formula, a measured one (COD 3000344) in space group P2_1/c, lies 57 meV per atom below the crystal.", "The electrons with a U may settle in several states, and this is the lowest that a search found in this cell."]}, "run_times": {"this_property": ["r²SCAN+U single point with electric field gradients (18 atoms, 180 k-points, spin-polarised): 25 s on 16 vCPUs (AMD EPYC).", "r²SCAN+U single point (18 atoms, 180 k-points, spin-polarised): 29 s on 16 vCPUs (AMD EPYC).", "Together these used 14 vCPU-minutes."]}}